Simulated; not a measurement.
{"formula": "TiPd2Zn3", "space_group": "P4mm", "property": "orbital make-up of the electronic states", "method": {"name": "r²SCAN, with Löwdin's projections of the states", "program": "our DFT code", "known_error": "In our tests on 61 crystals, our DFT code and VASP agreed within 0.05 eV on a centre and 1 point on a share nine times in ten, but another choice of orbitals often changes a share by 10 to 60% of itself, and typically moves a centre by 0.1 eV, or by 0.3 for an early metal's d and 0.7 for a metal's p."}, "notes": ["Our DFT code projects the states on free atoms' orbitals, made orthogonal by Löwdin's method, and our own script averages over energy, so counts and shares are approximate.", "A shell's centre is the mean energy of the middle 80% of its filled states, over all its element's atoms, and its marks are the means around their 10% and 90% points. Its count includes its share of the bonds, so a formally empty shell has one too.", "In our tests against measurement (in arXiv:1505.05245 and arXiv:2007.11150), r²SCAN put the d states of Zn and Cd 1.6 to 3.2 eV too high.", "Energies are from the Fermi level, and states are counted down to −12 eV, or −17 for Ti 3d and Zn 3d. A shell may have gaps between its marks, so its centre is a mean and needn't be a level. Weight in a distant band can pull a mark far out, and the centre too.", "Densities of states are of both spins, and are converged to about 5%, except beside narrow peaks and in dips. Those at the Fermi level are averaged over about 0.1 eV, so beside a steep edge they take in its tail.", "The rest of the states lies in shells that aren't named, such as most elements' outer s, or in no orbital, as between the atoms. Most metals' empty p shells aren't projected on, so their neighbours' counts and shares take in part of that weight.", "The remaining notes are on the crystal's structure and ground state.", "r²SCAN can give a metal moments that are too large, or that the real one lacks, and can choose the wrong order."], "caution": "The crystal's structure or ground state is in some doubt; see the notes after the results.", "structure": {"cell": {"a": 3.18, "c": 8.608}, "sites": [["Ti", "1a", 0, 0, 0], ["Pd", "1a", 0, 0, 0.3402], ["Pd", "1b", 0.5, 0.5, 0.8338], ["Zn", "1a", 0, 0, 0.6645], ["Zn", "1b", 0.5, 0.5, 0.1801], ["Zn", "1b", 0.5, 0.5, 0.5008]], "relaxed_in": "r²SCAN", "starting_structure": "a calculated one from the Open Quantum Materials Database"}, "values": {"filled_shells": {"Ti 3d": {"electrons_per_atom": 3.0, "centre_eV": -1.89, "lower_mark_eV": -4.9, "upper_mark_eV": -0.3}, "Pd 4d": {"electrons_per_atom": 9.5, "centre_eV": -3.56, "lower_mark_eV": -5.3, "upper_mark_eV": -2.1}, "Zn 3d": {"electrons_per_atom": 10.0, "centre_eV": -7.56, "lower_mark_eV": -8.1, "upper_mark_eV": -7.0}}, "states_at_the_fermi_level_per_eV_per_atom": 0.42, "mean_states_per_eV_per_atom_in_ranges_from_the_fermi_level": {"−1.5 to 0 eV": 0.49, "−0.3 to 0 eV": 0.42, "0 to 0.3 eV": 0.45, "0 to 1.5 eV": 0.57}, "shares_at_the_fermi_level_percent": {"Ti 3d": 46, "Pd 4d": 15, "Zn 3d": 1, "the rest": 38}, "states_at_the_fermi_level_per_eV_per_atom_of_its_element": {"Ti 3d": 1.17, "Pd 4d": 0.19, "Zn 3d": 0.008}}, "ground_state": {"method": "r²SCAN", "program": "our DFT code", "energy_above_hull_meV_per_atom": 73, "magnetic_order": "antiferromagnetic", "kind_of_order_is_decided_in_this_method": false}, "notes_on_the_results": {"notes": ["Within 1.5 eV of the Fermi level the density of states, per eV and atom and averaged over about 0.1 eV, is highest (0.83) at the upper end of that range. Within 1.5 eV of the Fermi level it is lowest (0.33) at the lower end of that range.", "The remaining notes are on the crystal's structure and ground state.", "The magnetic order is undecided, since the lowest states are too close to rank with confidence."]}, "run_times": {"this_property": ["Our DFT code, r²SCAN single point with density of states (12 atoms, 363 k-points, 1,764-point k-mesh for the density of states, spin-polarised): 1.7 min on 16 vCPUs (AMD EPYC)."]}}